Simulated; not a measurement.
{"material": "amorphous Zr₃₁Hf₂₈Ta₂₃Ti₁₈ oxide", "nominal_atomic_percent": {"Hf": 8.99, "O": 67.9, "Ta": 7.38, "Ti": 5.78, "Zr": 9.95}, "how_its_cells_were_made": "The learned potential PET-MAD-S 1.6 cooled 6 melts of about 100 atoms (starting temperature 4200 to 4500 K) at 92 to 290 K/ps, with its pressure corrected to DFT's, to 45% of their starting temperature, and then to 300 K in a few ps. VASP, in r²SCAN+rVV10 without spin, then relaxed each glass's atoms and volume at 0 K. Springs kept the hot anions from pairing. So fast a quench leaves more disorder than a real glass has, and the composition may really crystallise or unmix.", "cell": "Number 5 of 6. One cell's values scatter about the glass's.", "atoms_in_the_cell": {"Hf": 9, "O": 70, "Ta": 8, "Ti": 6, "Zr": 10}, "structure": {"method": "A learned potential's quench, last relaxed in r²SCAN+rVV10 by our DFT code.", "cubic_cell_side_angstrom": 10.952, "positions_angstrom": {"Hf": [[10.93, 0.98, 2.66], [2.83, 0.23, 4.62], [2.45, 9.79, 8.24], [8.2, 0.05, 5.15], [7.12, 8.16, 2.92], [3.46, 8.57, 3.43], [5.25, 3.22, 4.62], [8.37, 2.93, 3.24], [10.82, 3.81, 6.5]], "O": [[10.26, 2.79, 2.15], [1.21, 8.56, 7.25], [1.06, 9.69, 9.65], [9.37, 9.01, 10.65], [6.81, 1.7, 4.26], [10.19, 5.44, 0.36], [2.45, 0.93, 8.92], [5.17, 7.41, 10.71], [2.12, 4.23, 2.7], [5.99, 3.69, 6.66], [6.7, 6.56, 1.74], [0.17, 7.56, 5.21], [2.45, 2.67, 0.48], [4.2, 8.79, 7.46], [3.49, 8.76, 9.81], [5.36, 5.56, 9.03], [8.48, 4.95, 6.76], [3.91, 1.81, 5.47], [0.36, 3.6, 9.64], [3.97, 9.48, 5.2], [8.99, 7.65, 2.26], [1.82, 6.26, 10.18], [1.39, 2.61, 6.81], [5.84, 9.86, 9.46], [3.63, 8.96, 1.39], [4.19, 10.7, 3.16], [3.71, 4.46, 5.64], [9.15, 8.24, 7.15], [1.45, 1.4, 3.81], [9.02, 4.92, 2.83], [1.65, 9.51, 3.78], [4.54, 4.7, 3.35], [5.35, 3.39, 0.05], [7.06, 10.09, 3.75], [9.93, 3.54, 4.73], [10.05, 10.88, 6.65], [3.4, 6.39, 7.75], [0.98, 8.29, 1.12], [9.26, 1.15, 3.86], [7.16, 1.62, 9.29], [7.72, 6.58, 10.46], [4.79, 2.3, 2.81], [6.65, 10.02, 6.42], [5.66, 6.27, 6.26], [3.02, 7.03, 4.99], [8.26, 10.26, 8.6], [6.37, 9.48, 1.43], [1.19, 5.01, 5.07], [7.04, 4.27, 4.3], [9.99, 6.8, 9.09], [4.2, 5.43, 0.71], [4.8, 0.88, 7.78], [2.33, 0.07, 6.58], [0.58, 5.37, 7.61], [9.54, 9.44, 4.63], [5.33, 7.89, 3.8], [6.56, 7.79, 8.14], [10.26, 10.05, 2.14], [3.67, 3.45, 8.17], [9.61, 2.69, 7.67], [7.57, 7.28, 4.81], [0.78, 0.56, 0.8], [0.25, 6.4, 2.85], [7.42, 4.38, 1.0], [7.4, 4.09, 9.6], [7.69, 1.28, 6.89], [7.44, 1.86, 1.59], [2.91, 6.78, 2.56], [4.97, 0.55, 0.61], [10.37, 0.84, 9.59]], "Ta": [[4.83, 7.5, 8.77], [0.05, 9.68, 0.27], [3.08, 1.89, 7.28], [6.07, 5.49, 10.89], [8.66, 5.99, 1.31], [6.46, 0.11, 8.07], [4.97, 9.72, 0.2], [0.23, 5.5, 9.64]], "Ti": [[2.98, 5.39, 3.98], [6.98, 2.7, 10.88], [9.38, 0.74, 8.14], [4.45, 4.85, 7.28], [7.27, 5.66, 5.55], [10.41, 8.98, 6.26]], "Zr": [[2.98, 7.16, 0.6], [1.16, 1.86, 10.2], [5.52, 8.39, 5.82], [10.88, 8.33, 3.23], [1.63, 6.72, 6.4], [8.46, 8.09, 9.08], [3.78, 3.55, 1.55], [7.65, 3.33, 7.78], [5.94, 0.54, 2.58], [0.14, 4.52, 3.25]]}}, "density": {"method": "The volume that VASP's r²SCAN+rVV10 gave after the learned potential's quench.", "known_error": "It was 4% from the measured density (root mean square) in 45 oxide glasses and dense films.", "g_per_cm3": 6.79}, "thermal_conductivity": {"method": "Calculated by the harmonic theory of Allen and Feldman, in r²SCAN+rVV10 without spin, by our plane-wave PAW DFT code. That relaxed the cell's atoms again at its volume, to 0.003 eV/Å, and found its force constants by perturbation theory, at 500 eV and Γ. They were interpolated to 4×4×4 wavevectors, with the long-ranged forces of the Born charges. A mode's diffusivity sums its couplings to the others by the heat flux, and we gave that sum's delta function a Gaussian's standard deviation of 1.1 meV, which is four spacings of the lower half of the modes. The modes have Bose–Einstein statistics, and the structure is frozen at every temperature. Anharmonicity, the long free paths of sound waves, any electrons' heat and a film's interfaces are left out.", "known_error": "It usually reads low, and it failed its check on films. For about 55 bulk oxide glasses at room temperature, it gave a median 0.8 of the measured value, and 0.65 to 1.1 for eight in ten. About a quarter of those were measured as diffusivities, which we multiplied by our own heat capacities. For 19 oxide and nitride films the median was 0.8 too, but that range was 0.5 to 1.6, and it predicted the changes between one laboratory's films no better than assuming none. In–Zn and In–Ga–Zn oxides read 0.45 to 0.75, and no oxide of Hf or Zr could be checked. Other temperatures are nearly unchecked, and the cold values can be much lower still, as Si₃N₄'s was at 100 K.", "at_300_k_w_per_m_k": 0.846, "along_x_y_and_z_at_300_k_w_per_m_k": [0.805, 0.873, 0.861], "by_temperature_w_per_m_k": {"100 K": 0.414, "150 K": 0.575, "200 K": 0.695, "250 K": 0.782, "300 K": 0.846, "400 K": 0.928, "500 K": 0.974, "600 K": 1.0}}, "dielectric_response": {"method": "Perturbation theory in r²SCAN+rVV10 by our DFT code, on a shifted 2×2×2 mesh, with the ions' part from the harmonic modes at Γ. One soft mode can dominate that part in a cell.", "known_error": "These weren't themselves checked against measurements. In 356 oxide cells both constants were a median 2% above those of a method in VASP, whose static constant erred by about 25% against measured oxides. That one was 1.6 to 1.8 times too high for five of nine films with much La or Zr, and only 0.4 to 0.6 of the four highest measured constants, those of Nb₂O₅, SrTa₂O₆, LaLuO₃ and a bismuth borate.", "electronic_dielectric_constant": 4.56, "static_dielectric_constant": 22.1, "mean_born_charges_e": {"Hf": 5.28, "O": -2.53, "Ta": 6.02, "Ti": 4.58, "Zr": 5.39}}, "notes_on_the_results": {"remarks": ["1 of the 6 melts showed Bragg peaks at first, and ended amorphous only when cooled again, faster."]}, "run_times": ["r²SCAN+rVV10 relaxation, perturbation theory with a field and Allen–Feldman sums in our DFT code (103 atoms): 789 s on 16 vCPUs (AMD EPYC)."]}